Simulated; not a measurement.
{"property": "adsorption energy", "adsorbate": "SiMe2(NMe2)2", "adsorbate_name": "bis(dimethylamino)dimethylsilane", "adsorbate_formula": "C6H18N2Si", "surface": "amorphous SiO₂ with 4.1 OH per nm²", "series": ["Adsorption of SiMe2(NMe2)2 on hydroxylated amorphous oxides, changing the oxide", "Adsorption of SiMe2(NMe2)2 on hydroxylated SiO₂, changing its form and face", "Adsorption of SiMe2(NMe2)2 on the metals, nitrides and oxides that meet in selective deposition, changing the surface", "Adsorption of SiMe2(NMe2)2 on amorphous SiO₂, changing how the surface is ended"], "definition": "The energy of the slab with one adsorbate, less those of the relaxed clean slab and the free adsorbate, so that a negative one means binding. It has no zero-point, thermal or spin–orbit term.", "method": "Plane-wave PAW DFT, with a dipole correction and Gaussian smearing of 0.01 eV, extrapolated to none. r²SCAN+rVV10 relaxed the slabs at a cutoff of 570 eV with the Γ point. rev-vdW-DF2, RPBE-D3, HSE06-D3 and ωB97M-V are self-consistent single points on those structures, at 510 eV (570 for ωB97M-V). D3 is the dftd3 library's, with zero damping for RPBE and Becke–Johnson damping for HSE06. The free adsorbate is in a box, at Γ, relaxed from a conformer that the learned potential OrbMol chose. The DFT code's cutoffs are the middle of a smooth edge, and its single points have its search for lower electronic states. The slab's runs have no spin, and that with the adsorbate was tested for a magnetic state.", "slab": "The slab was cut from a glass that the learned potential PET-MAD-S 1.6 quenched from the melt, and that r²SCAN+rVV10 relaxed to zero stress. Its lower part is held, and the cut bonds there are capped with H or OH. That potential chose which silanols to condense, and annealed the top, and r²SCAN+rVV10 then chose among several forms. Its cell has 60 O, 29 Si and 12 H, and one adsorbate on one side, which is 0.69 per nm².", "search": "The learned potential PET-MAD with D3 and another learned potential proposed poses from 240 starts and 72 further moves. DFT took a few steps in 10 trials, and went on to relax 5. The search was for the whole molecule, and didn't look for its reactions, whose products may lie much lower. Starts were put in contact, so a barrier may lie between the gas and a structure here.", "known_errors": "Against 14 measured energies of small molecules on hydroxylated silica, r²SCAN+rVV10 failed our check. It missed them by 0.51 eV on average (95% of their mean), mostly binding too strongly, and changes between like cases by 0.30 eV (326%). The other methods' errors in the energies were 83% in rev-vdW-DF2, 78% in RPBE-D3, 101% in HSE06-D3 and 93% in ωB97M-V. All but one of those cases set a powder against the best site of a small patch of glass, which has deep hollows and strained Si. They leave out additions across a Si–O bond, by a rule made after the first results. On quartz, the one crystal, r²SCAN+rVV10's error was 5%. None of those adsorbates had Si. In 76 adsorptions of molecules on silicon and, less often, its oxide and nitride, mostly weak ones, the mean differences from our values corrected to CCSD(T) were 8% (0.05 eV) for r²SCAN+rVV10, 10% for rev-vdW-DF2, 12% for ωB97M-V, 15% for RPBE-D3 and 17% for HSE06-D3. In 70 random cases, two searches that were at least as thorough as this one differed by over 0.05 eV in five (by up to 1.2 eV, or about 50%), and in a sixth only one of them found a minimum with the molecule whole. So a lower structure is missed in a few per cent or more. In 25 cases, 1.3 to 2 times the area moved the energy by 0.02 eV on average (1%), and 0.19 at most. In 27 cases on nine crystalline faces, a slab half as thick again moved it by 0.01 eV on average (1%) and 0.08 at most, but on rutile TiO₂(110) the thickness moved it by up to 0.3 eV (12%). ", "notes": ["This is one patch of 1.5 nm² of one glass, whose sites differ from each other and from other patches'. It has strained small rings, and hollows about 5 Å deep.", "The energies here count from a higher, metastable form."], "adsorption_energy_eV": {"r²SCAN+rVV10": -1.3, "rev-vdW-DF2": -1.23, "RPBE-D3": -1.29, "HSE06-D3": -1.28, "ωB97M-V": -1.22}, "agreement": "The 5 functionals agree on the sign. They span 0.08 eV, or 6% of r²SCAN+rVV10's value.", "log10_of_the_desorption_rate_per_s": {"about": "Only an estimate, which takes the binding energy for the barrier. Its prefactor of 1e16 per second is assumed, and could be off by two or three powers of ten. Each 0.1 eV of error in the energy is about another, and r²SCAN+rVV10 mostly binds too strongly, so the true rate is probably higher, and may lie outside the range. A reaction may come first.", "150 °C": {"r²SCAN+rVV10": 1, "range_over_the_functionals": [1, 1]}, "300 °C": {"r²SCAN+rVV10": 5, "range_over_the_functionals": [5, 5]}}, "in_r²SCAN+rVV10": {"geometry": {"about": "A bond here is a distance within 0.4 Å of the sum of two covalent radii, or 0.3 Å with H.", "binding": "No atom of it is within bonding distance of the surface. It accepts 2 hydrogen bonds.", "hydrogen_bonds_ang": [{"surface O–H···N": 1.59}, {"surface O–H···N": 1.72}], "height_of_its_lowest_C_over_the_outermost_O_ang": -0.51, "its_most_changed_bonds_free_and_adsorbed_ang": {"Si–N": [[1.724, 1.769], [1.724, 1.755]], "C–N": [[1.448, 1.477], [1.445, 1.474], [1.445, 1.47], [1.448, 1.469]], "Si–C": [[1.871, 1.858], [1.871, 1.861]]}, "largest_move_in_the_slab_but_for_H_ang": {"O": 0.27}, "shortest_distance_to_its_periodic_images_ang": 6.24}, "parts_of_the_energy_eV": {"straining_the_slab": 0.32, "straining_the_adsorbate": 0.19, "between_its_periodic_images_without_the_slab": 0.0, "joining_the_two_in_those_shapes": -1.81}, "rVV10's_term_within_the_whole_eV": -0.41, "bader_charges_e": {"net_on_the_adsorbate's_atoms": 0.17, "at_its_closest_bonds_before_and_after": {"surface H (which had bonds to 1 O)": [0.62, 0.63], "adsorbate N (which had bonds to 2 C and 1 Si)": [-1.53, -1.48]}}, "dipole_of_the_free_adsorbate_debye": 0.06, "shift_of_the_vacuum_level_on_adsorption_eV": -0.83, "other_relaxed_structures": [{"binding": "No atom of it is within bonding distance of the surface. It accepts 2 hydrogen bonds.", "energy_from_the_same_zero_eV": -1.26}, {"binding": "No atom of it is within bonding distance of the surface, and it has no ordinary hydrogen bond.", "energy_from_the_same_zero_eV": -0.8}], "structure": {"about": "In Å, from the slab's nearest atom, with z along the outward normal.", "cell_ang": [[12.048, 0.0, 0.0], [-0.184, 12.041, 0.0], [0.0, 0.0, 32.0]], "adsorbate": ["Si 0.94 -1.67 2.07", "C 2.31 -2.89 2.39", "H 3.27 -2.38 2.34", "H 2.23 -3.33 3.38", "H 2.32 -3.69 1.66", "C 0.76 -0.43 3.45", "H 0.37 -0.93 4.34", "H 0.08 0.37 3.19", "H 1.72 0.01 3.72", "C -0.73 -3.79 2.62", "N -0.56 -2.55 1.84", "C -1.79 -1.75 1.90", "H -1.62 -4.32 2.27", "H 0.12 -4.44 2.49", "H -0.87 -3.58 3.69", "H -2.61 -2.26 1.40", "H -1.63 -0.79 1.41", "H -2.09 -1.55 2.94", "C 2.19 0.36 0.73", "N 1.26 -0.78 0.58", "C 1.72 -1.64 -0.53", "H 1.80 1.08 1.45", "H 2.29 0.87 -0.23", "H 3.19 0.04 1.04", "H 1.08 -2.51 -0.63", "H 2.75 -1.97 -0.39", "H 1.68 -1.07 -1.47"], "nearest_atoms_of_the_slab": ["H 0.00 0.00 0.00", "H -0.66 -3.37 0.32", "H -2.59 0.16 -0.36", "O 1.81 -0.15 -3.59", "O -0.67 -4.04 -0.42", "O -0.80 0.55 -0.37", "O -4.70 -1.94 -0.02", "H -4.39 -1.02 -0.14", "O 2.07 2.44 -2.49", "O -3.52 0.33 -0.59", "O 0.28 3.00 -0.76", "O 2.05 -2.82 -3.97", "Si 1.40 -1.43 -4.54", "O -3.17 -3.73 -1.34", "O -1.21 -2.91 -2.78", "Si 1.28 1.40 -3.47", "Si -1.63 -4.05 -1.70", "Si -0.73 1.83 -1.34", "Si -4.56 -2.87 -1.32", "O -0.22 1.40 -2.85", "Si 1.27 3.72 -1.83", "O -0.21 -1.46 -4.64"]}}, "orbital_levels_from_the_vacuum_eV": {"about": "A thin slab's edges differ from a thick crystal's, and may be those of either face. An empty level within 1.2 eV of the vacuum is left out.", "r²SCAN+rVV10": {"clean_slab_over_the_whole_zone": {"highest_filled": -8.15, "lowest_empty": -1.94}, "free_adsorbate": {"highest_filled": -4.92}, "with_the_adsorbate_on_the_mesh": {"highest_filled": -5.98, "shares_of_those_on_the_adsorbate": [0.86]}}, "HSE06": {"clean_slab_over_the_whole_zone": {"highest_filled": -9.09, "lowest_empty": -1.75}, "free_adsorbate": {"highest_filled": -5.62}, "with_the_adsorbate_on_the_mesh": {"highest_filled": -6.68, "shares_of_those_on_the_adsorbate": [0.87]}}}, "runs_below": "They are those on the slab with its adsorbate, and any that ran out of memory. The references' had like inputs, and are left out with their warnings. The first steps were stopped after six on purpose, which the DFT code can call a failure.", "run_times": ["relaxations with a learned potential, and not DFT, 2 runs (128 atoms): 6 to 70 s each on one shared H100.", "anneals by molecular dynamics, and relaxations with a learned potential, and not DFT (128 atoms): 45 s on one shared H100.", "search for poses with the learned potential PET-MAD-S 1.6.0 and D3 (128 atoms): 1,569 s on 16 vCPUs (AMD EPYC).", "r²SCAN+rVV10 first steps from several poses in the DFT code, 3 runs (128 atoms): 122 to 240 s each on 8 vCPUs (AMD EPYC).", "r²SCAN+rVV10 relaxation, 5 runs (128 atoms): 61 to 191 s each on 8 vCPUs (AMD EPYC).", "r²SCAN+rVV10 single point, 3 runs (128 atoms): 84 to 274 s each on 8 vCPUs (AMD EPYC, Intel Xeon).", "rev-vdW-DF2 and RPBE single points (128 atoms): 43 s on 8 vCPUs (AMD EPYC).", "HSE06 single point (128 atoms): 24 s on one H200.", "ωB97M-V single point (128 atoms): 22 s on one H200."]}